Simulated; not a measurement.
{"formula": "RbTiSe3", "space_group": "P-1", "property": "refractive index and optical absorption", "method": {"name": "r²SCAN+rVV10 by independent particles, moved to HSE06's gap, without excitons, local fields, phonons or spin–orbit coupling", "program": "dft", "known_error": "In our tests on 54 crystals with direct gaps over 1.2 eV, it missed the refractive index measured below the gap by 3% on average, while Abbe numbers were about a quarter too high, and absorption near the edge was often only half the measured."}, "notes": ["The onsets share the error of HSE06's gap. In our tests on 150 semiconductors to which it gave 1 to 4 eV, HSE06 missed the measured gap by 0.3 eV on average, and was up to about 1 eV too narrow in ionic ones.", "Coordinates of k are in the reciprocal axes of the conventional cell."], "caution": "The crystal's structure or ground state is in some doubt; see the notes after the results.", "structure": {"cell": {"a": 6.517, "b": 6.661, "c": 8.076, "alpha": 93.68, "beta": 113.93, "gamma": 110.39}, "sites": [["Rb", "2i", 0.2277, 0.1776, 0.3735], ["Ti", "2i", 0.2216, 0.5086, 0.9318], ["Se", "2i", 0.199, 0.6118, 0.6313], ["Se", "2i", 0.2306, 0.6842, 0.2133], ["Se", "2i", 0.3398, 0.2058, 0.9713]], "relaxed_in": "r²SCAN+rVV10", "starting_structure": "a guess, made by putting other elements into another crystal's structure, and relaxing or resizing it with learned potentials"}, "values": {"refractive_index_at_long_wavelengths": 2.67, "electronic_permittivity": 7.21, "refractive_index_at_589_nm": 3.43, "refractive_index_at_589_nm_by_polarisation": {"nearly perpendicular to the ac plane": 2.55, "at 6° from c": 3.22, "at 19° from a": 4.53}, "birefringence_at_long_wavelengths": 0.702, "birefringence_at_589_nm": 1.985, "abbe_number": null, "onset_of_direct_absorption_at_1_per_μm_eV": 1.76, "onset_above_band_gap_eV": 0.36, "onset_of_direct_absorption_at_10_per_μm_eV": 2.06, "direct_absorption_at_589_nm_per_μm": 11, "efficiency_of_an_ideal_solar_cell_0.5_μm_thick_by_direct_absorption_percent": 22.9}, "ground_state": {"method": "r²SCAN+rVV10", "program": "dft", "energy_above_hull_meV_per_atom": 12, "magnetic_order": "none"}, "notes_on_the_results": {"notes": ["Every transition is moved up by 0.60 eV, which makes the least direct gap 1.48 eV, as in HSE06. The band gap in HSE06 is 1.41 eV, and without phonons nothing is absorbed between the two.", "The transition across r²SCAN+rVV10's least direct gap, at the zone-boundary point k = (0.5, −0.5, 0), is weak: its Kane energy 2|p|²/m is 0.07 eV, as a mean over polarisations. The first transition at that point whose mean Kane energy is 1 eV or more lies 2.27 eV higher.", "Some polarisation reaches 1 per μm at 1.74 eV, and at 1.92 eV all of them do, a spread of 0.17 eV. The first polarisation lies at 15° from a and the last at 23° from c, 80° apart.", "Up to 8 eV, the mean ε₂, smoothed by 0.1 eV, has peaks of 6.7 at 2.3 eV, 6.8 at 4.5 eV and 3.9 at 7.0 eV.", "Light of 589 nm lies above the direct gap, so the index there is the real part of a complex one, which we haven't tested and which can change fast with the wavelength. The mean index doesn't rise from 656 nm to 486, where it is 3.32 and 2.99, so it has no Abbe number.", "The mean indices, the absorption, its onsets and the efficiency are from n and k averaged over the three principal polarisations, whose permittivities are the eigenvalues of the complex tensor. The electronic permittivity is the mean of those eigenvalues in the static limit, and so needn't be the mean index squared. At 589 nm the three polarisations have indices of 2.56, 3.22 and 4.52, and coefficients 4πk/λ of 4.3, 4.1 and 26 per μm. The principal polarisations aren't all linear here, so their indices differ from those of linear ones, which give the birefringence. The onsets that are given for single polarisations are for linear ones, which needn't be these. Where the polarisations differ much, a real film or powder can be far from their mean, depending on its grains' size and orientation.", "Sunlight (AM1.5G) offers 32.7 mA/cm² above the band gap of 1.41 eV, of which a film 500 nm thick on a mirror, with no reflection at its front, absorbs 22.7 by direct transitions. With only the radiative loss of a perfect absorber with that gap, a film's efficiency would be 22.9%.", "The remaining notes are on the crystal's structure and ground state.", "At its size, the gap in r²SCAN+rVV10 is typically 20 to 40% too narrow, by our tests, and can be under half the real one."]}, "run_times": {"this_property": ["HSE06 single point with band energies (10 atoms, 60 k-points, bands at 8 k-points): 40 s on 32 vCPUs (Intel Xeon).", "r²SCAN+rVV10 single point with independent-particle optics (10 atoms, 144 k-points, 36-point k-mesh for the optics, 131 bands, k·p interpolation between the k-points): 35 s on 16 vCPUs (Intel Xeon).", "r²SCAN+rVV10 single point with independent-particle optics (10 atoms, 144 k-points, 1 k-point for the optics, 27 empty bands): 32 s on 16 vCPUs (Intel Xeon).", "Together these used 39 vCPU-minutes."]}}